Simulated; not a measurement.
{"formula": "Co2(SeO3)F2", "space_group": "Pnma", "property": "shifts of the vibrations at Γ with pressure", "method": {"name": "harmonic modes at Γ, from force constants by displacements in r²SCAN+U, in cells with 2% less and more volume, with the shape and atoms relaxed, in the same magnetic order", "program": "The DFT code, with our own scripts for the modes and their slopes", "known_error": "We haven't tested a magnet's slopes against measurement, but in 14 insulators without moments, half of 62 measured slopes, all under 10 cm⁻¹ per GPa, were met within 0.4."}, "notes": ["A Grüneisen parameter is −d ln ν/d ln V, and a slope is that times the frequency over the bulk modulus, both at zero pressure and 0 K.", "In our tests, two codes' Grüneisen parameters differed by up to 0.15 for lines above 170 cm⁻¹, and mostly by up to 0.4 for those from 90 to 150, and none under 90 was compared. For a line near 90 cm⁻¹ that pressure softens fast, they were −5.9 and −4.4.", "Polar modes are taken at their transverse frequencies.", "The remaining notes are on the crystal's structure and ground state.", "In our tests on oxides, the gap in r²SCAN with a U missed measured ones by 0.5 eV on average, and was about as often too wide as too narrow.", "r²SCAN+U can choose the wrong magnetic order, or give one to a crystal that really has none."], "structure": {"cell": {"a": 7.299, "b": 10, "c": 5.337}, "sites": [["Co", "8d", 0.0927, 0.0651, 0.2469], ["Se", "4c", 0.3162, 0.25, 0.6476], ["O", "4c", 0.164, 0.25, 0.3964], ["O", "8d", 0.0423, 0.6204, 0.0742], ["F", "8d", 0.1584, 0.5456, 0.5739]], "relaxed_in": "r²SCAN+U (U = 2.3 eV on Co)", "starting_structure": "a measured one from the Crystallography Open Database"}, "values": {"highest_mode_slope_cm-1_per_GPa": 3.6, "highest_mode_gruneisen_parameter": 0.35, "least_gruneisen_parameter_of_modes_from_50_cm-1": 0.0, "modes": [{"frequency_cm-1": 74, "symmetry": "Au", "allowed_in": "neither Raman nor infrared", "gruneisen_parameter": 1.2, "slope_cm-1_per_GPa": 1.1, "kinetic_energy_and_motion": "Co 57%, Se 20%"}, {"frequency_cm-1": 91, "symmetry": "B2u", "allowed_in": "infrared", "gruneisen_parameter": 0.7, "slope_cm-1_per_GPa": 0.8, "kinetic_energy_and_motion": "Co 71%, F 21%"}, {"frequency_cm-1": 104, "symmetry": "B1u", "allowed_in": "infrared", "gruneisen_parameter": 0.2, "slope_cm-1_per_GPa": 0.2, "kinetic_energy_and_motion": "Se 38%, O 34%, F 19%; shifts SeO₃ groups"}, {"frequency_cm-1": 108, "symmetry": "Ag", "allowed_in": "Raman", "gruneisen_parameter": 0.4, "slope_cm-1_per_GPa": 0.5, "kinetic_energy_and_motion": "Se 68%, O 20%; shifts SeO₃ groups"}, {"frequency_cm-1": 115, "symmetry": "B2g", "allowed_in": "Raman", "gruneisen_parameter": 1.1, "slope_cm-1_per_GPa": 1.6, "kinetic_energy_and_motion": "Se 60%, O 27%; shifts SeO₃ groups"}, {"frequency_cm-1": 117, "symmetry": "B3u", "allowed_in": "infrared", "gruneisen_parameter": 0.3, "slope_cm-1_per_GPa": 0.5, "kinetic_energy_and_motion": "Co 41%, O 26%, Se 26%"}, {"frequency_cm-1": 123, "symmetry": "B3g", "allowed_in": "Raman", "gruneisen_parameter": 0.0, "slope_cm-1_per_GPa": 0.0, "kinetic_energy_and_motion": "Co 63%"}, {"frequency_cm-1": 125, "symmetry": "B1g", "allowed_in": "Raman", "gruneisen_parameter": 0.3, "slope_cm-1_per_GPa": 0.5, "kinetic_energy_and_motion": "Co 56%, F 27%, O 17%"}, {"frequency_cm-1": 131, "symmetry": "B3u", "allowed_in": "infrared", "gruneisen_parameter": 0.9, "slope_cm-1_per_GPa": 1.5, "kinetic_energy_and_motion": "Se 35%, Co 34%, O 17%"}, {"frequency_cm-1": 131, "symmetry": "Ag", "allowed_in": "Raman", "gruneisen_parameter": 1.0, "slope_cm-1_per_GPa": 1.7, "kinetic_energy_and_motion": "Se 41%, O 38%, Co 15%; shifts SeO₃ groups"}, {"frequency_cm-1": 133, "symmetry": "Au", "allowed_in": "neither Raman nor infrared", "gruneisen_parameter": 1.0, "slope_cm-1_per_GPa": 1.6, "kinetic_energy_and_motion": "Co 52%, Se 20%, F 16%"}, {"frequency_cm-1": 135, "symmetry": "B2g", "allowed_in": "Raman", "gruneisen_parameter": 0.8, "slope_cm-1_per_GPa": 1.3, "kinetic_energy_and_motion": "Se 38%, O 26%, F 24%; shifts SeO₃ groups"}, {"frequency_cm-1": 143, "symmetry": "B2u", "allowed_in": "infrared", "gruneisen_parameter": 0.5, "slope_cm-1_per_GPa": 0.9, "kinetic_energy_and_motion": "Co 63%, O 21%"}, {"frequency_cm-1": 144, "symmetry": "Au", "allowed_in": "neither Raman nor infrared", "gruneisen_parameter": 0.3, "slope_cm-1_per_GPa": 0.5, "kinetic_energy_and_motion": "Co 43%, O 28%, F 18%"}, {"frequency_cm-1": 147, "symmetry": "Ag", "allowed_in": "Raman", "gruneisen_parameter": 0.5, "slope_cm-1_per_GPa": 0.9, "kinetic_energy_and_motion": "Co 61%, F 33%"}, {"frequency_cm-1": 147, "symmetry": "B1u", "allowed_in": "infrared", "gruneisen_parameter": 1.0, "slope_cm-1_per_GPa": 1.8, "kinetic_energy_and_motion": "Co 38%, Se 24%, F 20%"}, {"frequency_cm-1": 147, "symmetry": "B3g", "allowed_in": "Raman", "gruneisen_parameter": 1.0, "slope_cm-1_per_GPa": 1.9, "kinetic_energy_and_motion": "F 53%, Se 22%, O 16%"}, {"frequency_cm-1": 165, "symmetry": "B2g", "allowed_in": "Raman", "gruneisen_parameter": 0.6, "slope_cm-1_per_GPa": 1.2, "kinetic_energy_and_motion": "Co 41%, O 34%, F 18%"}, {"frequency_cm-1": 167, "symmetry": "B3u", "allowed_in": "infrared", "gruneisen_parameter": 1.3, "slope_cm-1_per_GPa": 2.8, "kinetic_energy_and_motion": "F 51%, Co 24%"}, {"frequency_cm-1": 168, "symmetry": "B1g", "allowed_in": "Raman", "gruneisen_parameter": 0.4, "slope_cm-1_per_GPa": 0.8, "kinetic_energy_and_motion": "Co 82%"}, {"frequency_cm-1": 172, "symmetry": "Ag", "allowed_in": "Raman", "gruneisen_parameter": 0.63, "slope_cm-1_per_GPa": 1.4, "kinetic_energy_and_motion": "Co 44%, F 32%"}, {"frequency_cm-1": 174, "symmetry": "B1g", "allowed_in": "Raman", "gruneisen_parameter": 1.09, "slope_cm-1_per_GPa": 2.4, "kinetic_energy_and_motion": "F 60%, Co 37%"}, {"frequency_cm-1": 180, "symmetry": "Au", "allowed_in": "neither Raman nor infrared", "gruneisen_parameter": 0.88, "slope_cm-1_per_GPa": 2.0, "kinetic_energy_and_motion": "F 55%, Se 17%"}, {"frequency_cm-1": 181, "symmetry": "B3u", "allowed_in": "infrared", "gruneisen_parameter": 0.25, "slope_cm-1_per_GPa": 0.6, "kinetic_energy_and_motion": "O 39%, Co 33%, Se 19%"}, {"frequency_cm-1": 183, "symmetry": "B3g", "allowed_in": "Raman", "gruneisen_parameter": 0.69, "slope_cm-1_per_GPa": 1.6, "kinetic_energy_and_motion": "Co 52%, Se 20%"}, {"frequency_cm-1": 188, "symmetry": "B2g", "allowed_in": "Raman", "gruneisen_parameter": 0.74, "slope_cm-1_per_GPa": 1.7, "kinetic_energy_and_motion": "F 53%, Co 35%"}, {"frequency_cm-1": 189, "symmetry": "B2u", "allowed_in": "infrared", "gruneisen_parameter": 0.9, "slope_cm-1_per_GPa": 2.1, "kinetic_energy_and_motion": "F 62%, Se 21%"}, {"frequency_cm-1": 190, "symmetry": "B1g", "allowed_in": "Raman", "gruneisen_parameter": 0.77, "slope_cm-1_per_GPa": 1.8, "kinetic_energy_and_motion": "Se 55%, Co 30%; shifts SeO₃ groups"}, {"frequency_cm-1": 195, "symmetry": "Ag", "allowed_in": "Raman", "gruneisen_parameter": 1.01, "slope_cm-1_per_GPa": 2.5, "kinetic_energy_and_motion": "F 45%, Co 32%, O 22%"}, {"frequency_cm-1": 199, "symmetry": "B1u", "allowed_in": "infrared", "gruneisen_parameter": 1.12, "slope_cm-1_per_GPa": 2.8, "kinetic_energy_and_motion": "F 46%, Co 27%, Se 18%"}, {"frequency_cm-1": 216, "symmetry": "B1g", "allowed_in": "Raman", "gruneisen_parameter": 0.99, "slope_cm-1_per_GPa": 2.7, "kinetic_energy_and_motion": "Co 40%, Se 24%, F 22%"}, {"frequency_cm-1": 222, "symmetry": "Ag", "allowed_in": "Raman", "gruneisen_parameter": 1.28, "slope_cm-1_per_GPa": 3.5, "kinetic_energy_and_motion": "Co 63%, O 17%, Se 16%"}, {"frequency_cm-1": 225, "symmetry": "B1u", "allowed_in": "infrared", "gruneisen_parameter": 0.84, "slope_cm-1_per_GPa": 2.4, "kinetic_energy_and_motion": "Co 47%, O 33%"}, {"frequency_cm-1": 231, "symmetry": "B1u", "allowed_in": "infrared", "gruneisen_parameter": 1.12, "slope_cm-1_per_GPa": 3.2, "kinetic_energy_and_motion": "Co 55%, Se 19%, O 18%"}, {"frequency_cm-1": 232, "symmetry": "B2u", "allowed_in": "infrared", "gruneisen_parameter": 0.99, "slope_cm-1_per_GPa": 2.9, "kinetic_energy_and_motion": "O 42%, Co 35%, F 18%"}, {"frequency_cm-1": 235, "symmetry": "B3g", "allowed_in": "Raman", "gruneisen_parameter": 0.86, "slope_cm-1_per_GPa": 2.5, "kinetic_energy_and_motion": "Co 38%, O 36%, F 26%"}, {"frequency_cm-1": 240, "symmetry": "B2g", "allowed_in": "Raman", "gruneisen_parameter": 1.4, "slope_cm-1_per_GPa": 4.2, "kinetic_energy_and_motion": "Co 62%, O 24%"}, {"frequency_cm-1": 241, "symmetry": "Ag", "allowed_in": "Raman", "gruneisen_parameter": 0.97, "slope_cm-1_per_GPa": 2.9, "kinetic_energy_and_motion": "F 40%, O 30%, Co 26%"}, {"frequency_cm-1": 245, "symmetry": "B2u", "allowed_in": "infrared", "gruneisen_parameter": 0.85, "slope_cm-1_per_GPa": 2.6, "kinetic_energy_and_motion": "O 40%, Co 31%, Se 21%"}, {"frequency_cm-1": 247, "symmetry": "Au", "allowed_in": "neither Raman nor infrared", "gruneisen_parameter": 1.34, "slope_cm-1_per_GPa": 4.1, "kinetic_energy_and_motion": "F 37%, O 36%, Co 27%"}, {"frequency_cm-1": 248, "symmetry": "B3g", "allowed_in": "Raman", "gruneisen_parameter": 1.07, "slope_cm-1_per_GPa": 3.3, "kinetic_energy_and_motion": "Co 41%, O 25%, F 23%"}, {"frequency_cm-1": 256, "symmetry": "B2g", "allowed_in": "Raman", "gruneisen_parameter": 0.81, "slope_cm-1_per_GPa": 2.6, "kinetic_energy_and_motion": "Co 32%, O 30%, F 29%"}, {"frequency_cm-1": 256, "symmetry": "B1g", "allowed_in": "Raman", "gruneisen_parameter": 1.25, "slope_cm-1_per_GPa": 4.0, "kinetic_energy_and_motion": "F 60%, O 37%; stretches Co–F"}, {"frequency_cm-1": 257, "symmetry": "B3u", "allowed_in": "infrared", "gruneisen_parameter": 0.89, "slope_cm-1_per_GPa": 2.9, "kinetic_energy_and_motion": "Co 49%, O 27%, Se 16%"}, {"frequency_cm-1": 275, "symmetry": "Au", "allowed_in": "neither Raman nor infrared", "gruneisen_parameter": 1.12, "slope_cm-1_per_GPa": 3.9, "kinetic_energy_and_motion": "Co 61%, O 30%"}, {"frequency_cm-1": 277, "symmetry": "B1g", "allowed_in": "Raman", "gruneisen_parameter": 1.19, "slope_cm-1_per_GPa": 4.1, "kinetic_energy_and_motion": "O 50%, Co 36%"}, {"frequency_cm-1": 279, "symmetry": "B3g", "allowed_in": "Raman", "gruneisen_parameter": 1.01, "slope_cm-1_per_GPa": 3.5, "kinetic_energy_and_motion": "Co 64%, Se 16%, O 15%"}, {"frequency_cm-1": 283, "symmetry": "B3u", "allowed_in": "infrared", "gruneisen_parameter": 0.59, "slope_cm-1_per_GPa": 2.1, "kinetic_energy_and_motion": "F 38%, Co 30%, Se 18%"}, {"frequency_cm-1": 287, "symmetry": "B2g", "allowed_in": "Raman", "gruneisen_parameter": 1.19, "slope_cm-1_per_GPa": 4.2, "kinetic_energy_and_motion": "Co 62%, Se 17%"}, {"frequency_cm-1": 292, "symmetry": "Ag", "allowed_in": "Raman", "gruneisen_parameter": 1.28, "slope_cm-1_per_GPa": 4.7, "kinetic_energy_and_motion": "F 48%, Co 29%; stretches Co–F"}, {"frequency_cm-1": 299, "symmetry": "B1u", "allowed_in": "infrared", "gruneisen_parameter": 1.19, "slope_cm-1_per_GPa": 4.5, "kinetic_energy_and_motion": "Co 42%, O 26%, F 21%"}, {"frequency_cm-1": 302, "symmetry": "B2g", "allowed_in": "Raman", "gruneisen_parameter": 1.33, "slope_cm-1_per_GPa": 5.0, "kinetic_energy_and_motion": "F 51%, Co 38%; stretches Co–F"}, {"frequency_cm-1": 308, "symmetry": "B3g", "allowed_in": "Raman", "gruneisen_parameter": 1.51, "slope_cm-1_per_GPa": 5.8, "kinetic_energy_and_motion": "F 66%, Co 19%, O 15%; stretches Co–F"}, {"frequency_cm-1": 311, "symmetry": "B1u", "allowed_in": "infrared", "gruneisen_parameter": 2.07, "slope_cm-1_per_GPa": 8.0, "kinetic_energy_and_motion": "F 64%, Co 17%; stretches Co–F"}, {"frequency_cm-1": 315, "symmetry": "Au", "allowed_in": "neither Raman nor infrared", "gruneisen_parameter": 1.68, "slope_cm-1_per_GPa": 6.6, "kinetic_energy_and_motion": "F 60%, O 25%; stretches Co–F"}, {"frequency_cm-1": 317, "symmetry": "B2u", "allowed_in": "infrared", "gruneisen_parameter": 1.44, "slope_cm-1_per_GPa": 5.7, "kinetic_energy_and_motion": "F 73%, Co 15%; stretches Co–F"}, {"frequency_cm-1": 325, "symmetry": "Au", "allowed_in": "neither Raman nor infrared", "gruneisen_parameter": 1.95, "slope_cm-1_per_GPa": 7.9, "kinetic_energy_and_motion": "F 75%, Co 18%; stretches Co–F"}, {"frequency_cm-1": 333, "symmetry": "B3u", "allowed_in": "infrared", "gruneisen_parameter": 1.17, "slope_cm-1_per_GPa": 4.9, "kinetic_energy_and_motion": "F 54%, Co 21%, O 20%; stretches Co–F"}, {"frequency_cm-1": 336, "symmetry": "B1u", "allowed_in": "infrared", "gruneisen_parameter": 1.31, "slope_cm-1_per_GPa": 5.5, "kinetic_energy_and_motion": "F 70%; stretches Co–F"}, {"frequency_cm-1": 354, "symmetry": "B3g", "allowed_in": "Raman", "gruneisen_parameter": 1.12, "slope_cm-1_per_GPa": 4.9, "kinetic_energy_and_motion": "O 76%, F 18%; turns SeO₃ groups"}, {"frequency_cm-1": 360, "symmetry": "B3u", "allowed_in": "infrared", "gruneisen_parameter": 1.88, "slope_cm-1_per_GPa": 8.4, "kinetic_energy_and_motion": "F 72%; stretches Co–F"}, {"frequency_cm-1": 367, "symmetry": "B2u", "allowed_in": "infrared", "gruneisen_parameter": 2.05, "slope_cm-1_per_GPa": 9.4, "kinetic_energy_and_motion": "F 65%, Co 20%, O 15%; stretches Co–F"}, {"frequency_cm-1": 367, "symmetry": "B1g", "allowed_in": "Raman", "gruneisen_parameter": 1.2, "slope_cm-1_per_GPa": 5.5, "kinetic_energy_and_motion": "O 80%; turns SeO₃ groups"}, {"frequency_cm-1": 371, "symmetry": "B2g", "allowed_in": "Raman", "gruneisen_parameter": 0.33, "slope_cm-1_per_GPa": 1.5, "kinetic_energy_and_motion": "O 72%, F 18%; bends SeO₃ groups"}, {"frequency_cm-1": 372, "symmetry": "Ag", "allowed_in": "Raman", "gruneisen_parameter": 0.58, "slope_cm-1_per_GPa": 2.7, "kinetic_energy_and_motion": "O 72%; bends SeO₃ groups"}, {"frequency_cm-1": 382, "symmetry": "B1u", "allowed_in": "infrared", "gruneisen_parameter": 0.46, "slope_cm-1_per_GPa": 2.2, "kinetic_energy_and_motion": "O 62%, F 21%; bends SeO₃ groups"}, {"frequency_cm-1": 389, "symmetry": "B3u", "allowed_in": "infrared", "gruneisen_parameter": 0.83, "slope_cm-1_per_GPa": 4.0, "kinetic_energy_and_motion": "O 60%, F 30%; bends SeO₃ groups"}, {"frequency_cm-1": 403, "symmetry": "B2u", "allowed_in": "infrared", "gruneisen_parameter": 1.47, "slope_cm-1_per_GPa": 7.4, "kinetic_energy_and_motion": "O 72%; turns SeO₃ groups"}, {"frequency_cm-1": 416, "symmetry": "B3g", "allowed_in": "Raman", "gruneisen_parameter": 1.41, "slope_cm-1_per_GPa": 7.3, "kinetic_energy_and_motion": "F 60%, O 34%; stretches Co–F"}, {"frequency_cm-1": 418, "symmetry": "B2g", "allowed_in": "Raman", "gruneisen_parameter": 1.23, "slope_cm-1_per_GPa": 6.4, "kinetic_energy_and_motion": "F 85%; stretches Co–F"}, {"frequency_cm-1": 420, "symmetry": "B1g", "allowed_in": "Raman", "gruneisen_parameter": 1.72, "slope_cm-1_per_GPa": 9.0, "kinetic_energy_and_motion": "F 89%; stretches Co–F"}, {"frequency_cm-1": 423, "symmetry": "Ag", "allowed_in": "Raman", "gruneisen_parameter": 1.55, "slope_cm-1_per_GPa": 8.2, "kinetic_energy_and_motion": "F 83%; stretches Co–F"}, {"frequency_cm-1": 429, "symmetry": "Au", "allowed_in": "neither Raman nor infrared", "gruneisen_parameter": 0.92, "slope_cm-1_per_GPa": 4.9, "kinetic_energy_and_motion": "O 69%, F 21%; turns SeO₃ groups"}, {"frequency_cm-1": 484, "symmetry": "Au", "allowed_in": "neither Raman nor infrared", "gruneisen_parameter": 1.05, "slope_cm-1_per_GPa": 6.3, "kinetic_energy_and_motion": "O 87%; bends SeO₃ groups"}, {"frequency_cm-1": 492, "symmetry": "B3g", "allowed_in": "Raman", "gruneisen_parameter": 1.06, "slope_cm-1_per_GPa": 6.5, "kinetic_energy_and_motion": "O 73%, F 23%; bends SeO₃ groups"}, {"frequency_cm-1": 495, "symmetry": "B2u", "allowed_in": "infrared", "gruneisen_parameter": 0.89, "slope_cm-1_per_GPa": 5.5, "kinetic_energy_and_motion": "O 89%; bends SeO₃ groups"}, {"frequency_cm-1": 495, "symmetry": "B1g", "allowed_in": "Raman", "gruneisen_parameter": 1.05, "slope_cm-1_per_GPa": 6.5, "kinetic_energy_and_motion": "O 95%; bends SeO₃ groups"}, {"frequency_cm-1": 503, "symmetry": "Ag", "allowed_in": "Raman", "gruneisen_parameter": 0.56, "slope_cm-1_per_GPa": 3.5, "kinetic_energy_and_motion": "O 89%; bends SeO₃ groups"}, {"frequency_cm-1": 517, "symmetry": "B2g", "allowed_in": "Raman", "gruneisen_parameter": 0.65, "slope_cm-1_per_GPa": 4.2, "kinetic_energy_and_motion": "O 83%; bends SeO₃ groups"}, {"frequency_cm-1": 528, "symmetry": "B3u", "allowed_in": "infrared", "gruneisen_parameter": 0.6, "slope_cm-1_per_GPa": 3.9, "kinetic_energy_and_motion": "O 85%; bends SeO₃ groups"}, {"frequency_cm-1": 529, "symmetry": "B1u", "allowed_in": "infrared", "gruneisen_parameter": 0.68, "slope_cm-1_per_GPa": 4.5, "kinetic_energy_and_motion": "O 88%; bends SeO₃ groups"}, {"frequency_cm-1": 639, "symmetry": "B3u", "allowed_in": "infrared", "gruneisen_parameter": 0.09, "slope_cm-1_per_GPa": 0.8, "kinetic_energy_and_motion": "O 82%, Se 16%; stretches Se–O antisymmetrically"}, {"frequency_cm-1": 643, "symmetry": "Ag", "allowed_in": "Raman", "gruneisen_parameter": 0.08, "slope_cm-1_per_GPa": 0.6, "kinetic_energy_and_motion": "O 84%, Se 16%; stretches Se–O antisymmetrically"}, {"frequency_cm-1": 667, "symmetry": "B1u", "allowed_in": "infrared", "gruneisen_parameter": 0.13, "slope_cm-1_per_GPa": 1.1, "kinetic_energy_and_motion": "O 82%, Se 17%; stretches Se–O antisymmetrically"}, {"frequency_cm-1": 688, "symmetry": "Au", "allowed_in": "neither Raman nor infrared", "gruneisen_parameter": 0.36, "slope_cm-1_per_GPa": 3.1, "kinetic_energy_and_motion": "O 81%, Se 19%; stretches Se–O antisymmetrically"}, {"frequency_cm-1": 690, "symmetry": "B2g", "allowed_in": "Raman", "gruneisen_parameter": 0.12, "slope_cm-1_per_GPa": 1.0, "kinetic_energy_and_motion": "O 82%; stretches Se–O"}, {"frequency_cm-1": 694, "symmetry": "B2u", "allowed_in": "infrared", "gruneisen_parameter": 0.39, "slope_cm-1_per_GPa": 3.4, "kinetic_energy_and_motion": "O 81%, Se 19%; stretches Se–O antisymmetrically"}, {"frequency_cm-1": 772, "symmetry": "B3g", "allowed_in": "Raman", "gruneisen_parameter": 0.33, "slope_cm-1_per_GPa": 3.2, "kinetic_energy_and_motion": "O 84%; stretches Se–O antisymmetrically"}, {"frequency_cm-1": 795, "symmetry": "B3u", "allowed_in": "infrared", "gruneisen_parameter": 0.29, "slope_cm-1_per_GPa": 2.9, "kinetic_energy_and_motion": "O 89%; stretches Se–O symmetrically"}, {"frequency_cm-1": 796, "symmetry": "B1u", "allowed_in": "infrared", "gruneisen_parameter": 0.29, "slope_cm-1_per_GPa": 2.9, "kinetic_energy_and_motion": "O 88%; stretches Se–O symmetrically"}, {"frequency_cm-1": 811, "symmetry": "B1g", "allowed_in": "Raman", "gruneisen_parameter": 0.32, "slope_cm-1_per_GPa": 3.2, "kinetic_energy_and_motion": "O 84%, Se 15%; stretches Se–O antisymmetrically"}, {"frequency_cm-1": 819, "symmetry": "Ag", "allowed_in": "Raman", "gruneisen_parameter": 0.31, "slope_cm-1_per_GPa": 3.2, "kinetic_energy_and_motion": "O 91%; stretches Se–O symmetrically"}, {"frequency_cm-1": 831, "symmetry": "B2g", "allowed_in": "Raman", "gruneisen_parameter": 0.35, "slope_cm-1_per_GPa": 3.6, "kinetic_energy_and_motion": "O 89%; stretches Se–O"}], "bulk_modulus_GPa": 80, "percent_change_of_axes_for_1_percent_of_volume": {"a": 0.31, "b": 0.23, "c": 0.47}}, "ground_state": {"method": "r²SCAN+U", "program": "dft", "energy_above_hull_meV_per_atom": 0, "magnetic_order": "antiferromagnetic"}, "notes_on_the_results": {"notes": ["A separate calculation of its harmonic spectrum, by frozen waves, found no imaginary mode at its own wavevectors."]}, "run_times": {"this_property": ["r²SCAN+U relaxation in a fixed cell, 6 runs (32 atoms, 96 k-points, spin-polarised): from 1.8 min (2 steps) to 3.7 min (5 steps) on 16 vCPUs (AMD EPYC), summing to 18 min.", "r²SCAN+U finite-difference Γ-point phonons with their ground state, 3 runs (32 atoms, 36 k-points, spin-polarised): 17 to 34 min each on 16 vCPUs, summing to 81 min.", "Together these used 27 vCPU-hours."]}}